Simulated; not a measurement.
{"formula": "CuAlGe2S6", "space_group": "C2/c", "property": "orbital make-up of the electronic states", "method": {"name": "r²SCAN, with Löwdin's projections of the states", "program": "our DFT code", "known_error": "In our tests on 61 crystals, our DFT code and VASP agreed within 0.05 eV on a centre and 1 point on a share nine times in ten, but another choice of orbitals often changes a share by 10 to 60% of itself, and typically moves a centre by 0.1 eV, or by 0.3 for an early metal's d and 0.7 for a metal's p."}, "notes": ["Our DFT code projects the states on free atoms' orbitals, made orthogonal by Löwdin's method, and our own script averages over energy, so counts and shares are approximate.", "A shell's centre is the mean energy of the middle 80% of its filled states, over all its element's atoms, and its marks are the means around their 10% and 90% points. Its count includes its share of the bonds, so a formally empty shell has one too.", "Energies are from the valence-band top, and states are counted down to −12 eV, or −17 for Al 3p, Ge 4s, Ge 4p and S 3p. A shell may have gaps between its marks, so its centre is a mean and needn't be a level. Weight in a distant band can pull a mark far out, and the centre too.", "The shares of the highest filled and the lowest empty state are means over any states that are degenerate with them. Those within 0.3 eV can differ, since a flatter band nearby can outweigh that state.", "The rest of the states lies in shells that aren't named, such as most elements' outer s, or in no orbital, as between the atoms. Most metals' empty p shells aren't projected on, so their neighbours' counts and shares take in part of that weight.", "The remaining notes are on the crystal's structure and ground state.", "r²SCAN puts Cu's and Ag's filled d levels too high, so such a compound's gap is typically 0.6 to 1.1 eV too narrow, and can close."], "structure": {"cell": {"a": 12.446, "b": 12.949, "c": 6.071, "beta": 115.03}, "sites": [["Cu", "4e", 0, 0.2146, 0.25], ["Al", "4e", 0, 0.8058, 0.25], ["Ge", "8f", 0.2113, 0.4176, 0.8081], ["S", "8f", 0.095, 0.096, 0.0898], ["S", "8f", 0.1283, 0.2684, 0.625], ["S", "8f", 0.1469, 0.4361, 0.0975]], "relaxed_in": "r²SCAN", "starting_structure": "a calculated one from the Alexandria database"}, "values": {"filled_shells": {"Cu 3d": {"electrons_per_atom": 9.7, "centre_eV": -1.37, "lower_mark_eV": -3.2, "upper_mark_eV": -0.4}, "Al 3p": {"electrons_per_atom": 1.6, "centre_eV": null, "lower_mark_eV": null, "upper_mark_eV": -2.6}, "Ge 4s": {"electrons_per_atom": 1.2, "centre_eV": -10.52, "lower_mark_eV": -14.9, "upper_mark_eV": -5.8}, "Ge 4p": {"electrons_per_atom": 2.1, "centre_eV": null, "lower_mark_eV": null, "upper_mark_eV": -2.6}, "S 3p": {"electrons_per_atom": 4.6, "centre_eV": -3.12, "lower_mark_eV": -6.3, "upper_mark_eV": -0.9}}, "shares_within_0.3_eV_of_the_valence_band_top_percent": {"S 3p": 51, "Cu 3d": 42, "Ge 4p": 2, "Ge 4s": 1, "the rest": 4}, "shares_within_0.3_eV_of_the_conduction_band_bottom_percent": {"S 3p": 43, "Ge 4s": 29, "Al 3p": 6, "Ge 4p": 4, "Cu 3d": 3, "the rest": 16}, "shares_of_the_highest_filled_state_percent": {"S 3p": 56, "Cu 3d": 39, "the rest": 4}, "shares_of_the_lowest_empty_state_percent": {"S 3p": 40, "Ge 4s": 29, "Al 3p": 10, "Cu 3d": 3, "Ge 4p": 2, "the rest": 15}}, "ground_state": {"method": "r²SCAN", "program": "our DFT code", "energy_above_hull_meV_per_atom": 95, "magnetic_order": "none"}, "notes_on_the_results": {"notes": ["Part of Al 3p lies far down, among the s bands, which pull its lower mark down to −13.9 eV, and can pull its centre too, which comes out at −7.20 eV, so neither is given as a value.", "Part of Ge 4p lies far down, among the s bands, which pull its lower mark down to −13.4 eV, and can pull its centre too, which comes out at −6.72 eV, so neither is given as a value."]}, "run_times": {"this_property": ["Our DFT code, r²SCAN single point with density of states (20 atoms, 45 k-points, 490-point k-mesh for the density of states): 45 s on 16 vCPUs (AMD EPYC)."]}}